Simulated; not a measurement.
{"step": "Ga• + H₂ → Ga–H + H", "site": "a dangling bond on Ga, backed by three N", "place": "0.6 Å into the GaN from interface 1, the Ga face, (0001), of GaN under Si₃N₄", "stack": "Si₃N₄ on the polar faces of GaN", "series": ["a molecule that passivates one dangling bond and frees an H atom (at H159, a dangling bond on Ga, backed by three N) in a stack of Si₃N₄ on the polar faces of GaN, by the molecule", "the step X• + H₂ → X–H + H (X is the site's own atom), at the dangling bonds in a stack of Si₃N₄ on the polar faces of GaN", "X• + H₂ → X–H + H (X is the site's own atom), at the dangling bond that H159 leaves in a stack of Si₃N₄ on the polar faces of Al₀.₂₅Ga₀.₇₅N, and in stacks of the same bonding, by the channel's share of Al"], "model": "The clean cell has 292 atoms and is 11.5 × 11.5 Å in the plane. It repeats 12 Å of GaN and 11 Å of amorphous Si₃N₄, with no vacuum. In the plane the GaN has r²SCAN's lattice constant (a = 3.184 Å). The film is one small network of about 3.0 g/cm³, which stands in for the glass. 10% of its atoms are H, which its band edges and permittivity leave out. Interface 1 has 13 Ga–N bonds to the film. Interface 2 has seven N–Si bonds to the film, with three threefold N atoms left unbonded to it. Both faces' bonding was chosen by counting electrons, to fill every bond and to offset the crystal's polarisation. In r²SCAN the highest filled level, which lies mostly on N in the film, is 0.4 eV over the channel's valence edge. The cell has one twofold N atom, five fourfold N atoms and one fivefold Si atom. The cell is one of 48 networks that were annealed by switching bonds under a model of springs, with 21 H atoms on chosen sorts of site. The learned potential PET-MAD relaxed the lowest, and r²SCAN chose among eight for a low energy, a clean gap, a small field in the channel and a usual density. The cell was aged until 47 anneals and pushes with PET-MAD proposed nothing that r²SCAN put 0.01 eV lower. r²SCAN then relaxed its atoms and its period. A real interface has many local structures, and this is only one.", "method": "Plane-wave PAW DFT in our DFT code, with waves that fade out about a cutoff of 510 eV and end at 561, the one k-point (¼, ¼, ¼) and 0.01 eV of Gaussian smearing. A model of springs sketched routes for this step, with its possible partners and the sides from which they meet. A learned potential followed those, and proposed 2 routes. The meta-GGA r²SCAN took a single point at each one's top, and relaxed the ends of each, with all atoms free in a fixed lattice. It ran a climbing-image nudged elastic band of five inner images on 2 of them, and the one with about the lowest top is given, with a preference for the named bonds and for low ends. The screened hybrid HSE06 then relaxed that route's ends and band again. The values in the double range-separated hybrid HISS and the long-range corrected hybrid LC-ωPBE are single points on HSE06's structures. The values in r²SCAN+rVV10 and the GGA RPBE are single points on r²SCAN's structures. The periodic images of each stage's fitted dipole are removed by this study's own model of layered dielectrics. Every functional's start, top and end were solved with a search for lower electronic states. This is one step at one site of one model, and another mechanism can be lower. The energies have no vibrations, tunnelling or temperature.", "known_errors": "Against 10 measured activation energies of H₂'s reaction with dangling bonds and of the H's loss, with zero-point terms, HSE06 was 0.35 eV off on average (16% of their size). That missed our marks, but beat predicting no change between like cases. The others' mean misses were: HISS 0.36 eV (17%), r²SCAN 0.39 eV (18%). At the Si and Ge of a channel, its barriers counted from H₂ in the gas were on average 0.33 eV too low (21%), and its energies to free an H atom 0.48 eV too high (18%). Some of the measured barriers count from H₂ dissolved in the oxide, which could move that first error by 0.1 eV (6%) either way. Those are all in Si, SiGe, SiC or SiO₂, and no other material's, passivant's or step's energy was checked. In 162 cases drawn at random, a wider search from another seed found a top over 0.1 eV lower in r²SCAN for 11, by up to 1.05 eV (65% of its barrier). In 124 cases, VASP's r²SCAN barrier on the same structures differed by 0.01 eV on average (0.9%). A site alone was relaxed once from the clean stack's structure, with no search for lower forms. ", "notes": ["In HSE06 and r²SCAN the H that is given off ends bonded to N253, and not as a free atom.", "In r²SCAN the start's H₂ is stretched, so it is bound to the site and not free."], "conventions": "The reaction energy is the end's less the start's. Each is this route's own local minimum, with the reactants or the products side by side, and their lowest form can lie well under it. Atoms keep their numbers in the clean stack, but for added ones and the site's own H, which follow those, and z runs across the layers. Each near atom is given in one periodic image, so a bond may cross the cell's edge. An IAO charge is an atom's charge in our DFT code's intrinsic atomic orbitals.", "bonds_in_HSE06": {"broken": ["H293–H294"], "formed": ["Ga136–H293", "N253–H294"]}, "barrier_eV": {"HSE06": 0.65, "HISS": 0.61, "LC-ωPBE": 0.6, "r²SCAN": 0.61, "r²SCAN+rVV10": 0.61, "RPBE": 0.7}, "reverse_barrier_eV": {"HSE06": 1.4, "HISS": 1.43, "LC-ωPBE": 1.33, "r²SCAN": 1.27, "r²SCAN+rVV10": 1.26, "RPBE": 1.31}, "reaction_energy_eV": {"HSE06": -0.74, "HISS": -0.82, "LC-ωPBE": -0.73, "r²SCAN": -0.66, "r²SCAN+rVV10": -0.65, "RPBE": -0.61}, "eV over the neutral dangling bond alone and H₂ in the gas": {"start": {"HSE06": 0.74, "HISS": 0.69, "LC-ωPBE": 0.71, "r²SCAN": 0.66, "r²SCAN+rVV10": 0.55, "RPBE": 1.08}, "top": {"HSE06": 1.39, "HISS": 1.3, "LC-ωPBE": 1.31, "r²SCAN": 1.27, "r²SCAN+rVV10": 1.16, "RPBE": 1.78}, "end": {"HSE06": -0.01, "HISS": -0.13, "LC-ωPBE": -0.02, "r²SCAN": 0.0, "r²SCAN+rVV10": -0.1, "RPBE": 0.47}}, "eV over the neutral passivated site alone and a free H atom": {"start": {"HSE06": -0.47, "HISS": -0.37, "LC-ωPBE": -0.3, "r²SCAN": -0.64, "r²SCAN+rVV10": -0.72, "RPBE": -0.48}, "top": {"HSE06": 0.18, "HISS": 0.24, "LC-ωPBE": 0.3, "r²SCAN": -0.04, "r²SCAN+rVV10": -0.11, "RPBE": 0.22}, "end": {"HSE06": -1.21, "HISS": -1.19, "LC-ωPBE": -1.03, "r²SCAN": -1.31, "r²SCAN+rVV10": -1.37, "RPBE": -1.09}}, "reaction_energy_between_the_separated_parts_eV": {"HSE06": 1.21, "HISS": 1.06, "LC-ωPBE": 1.01, "r²SCAN": 1.31, "r²SCAN+rVV10": 1.27, "RPBE": 1.56}, "agreement_of_the_functionals": {"spread_of_the_barrier": "0.10 eV, or 15% of HSE06's barrier", "all_give_the_reaction_energy_one_sign": true}, "paths": {"HSE06": {"distance_along_it_angstrom": [0.0, 0.9, 1.81, 2.81, 3.61, 4.21, 4.94], "uncorrected_energy_eV": [0.0, 0.22, 0.62, 0.65, 0.55, -0.11, -0.74], "lengths_angstrom": {"Ga136–H293": [2.09, 1.74, 1.56, 1.56, 1.56, 1.56, 1.56], "N253–H294": [3.48, 3.99, 3.26, 2.49, 1.83, 1.14, 1.03], "H293–H294": [0.77, 0.97, 2.18, 2.99, 3.68, 4.12, 4.4]}}, "r²SCAN": {"distance_along_it_angstrom": [0.0, 0.85, 1.77, 2.67, 3.49, 4.13, 4.86], "uncorrected_energy_eV": [0.0, 0.29, 0.57, 0.61, 0.52, -0.05, -0.66], "lengths_angstrom": {"Ga136–H293": [2.05, 1.7, 1.55, 1.55, 1.55, 1.55, 1.55], "N253–H294": [3.5, 3.91, 3.2, 2.52, 1.87, 1.15, 1.03], "H293–H294": [0.78, 1.06, 2.27, 2.95, 3.67, 4.12, 4.39]}}}, "hydrogen's_vibrations_in_r²SCAN": {"moving_atoms_with_all_others_held": ["H293", "H294"], "harmonic_modes_per_cm": {"start": [394, 589, 660, 754, 858, 3656], "top": ["128i", 618, 705, 805, 1063, 2000], "end": [599, 701, 931, 1077, 2005, 3211], "H₂ in the gas": [4437]}, "zero_point_energy_to_add_eV": {"barrier": {"H": -0.107, "D": -0.075}, "top_over_H₂_in_the_gas": {"H": 0.05, "D": 0.03}, "reverse_barrier": {"H": -0.207, "D": -0.146}, "reaction_energy": {"H": 0.1, "D": 0.071}}}, "rates": {"about": "Estimates as (kT/h) exp(−barrier/kT), with any zero-point term above, and with no entropy or tunnelling. They are for atoms that already lie as at that end, so the supply of a reactant isn't in them. A barrier under 0.15 eV has none, nor has a path with no top between its ends, or an end that is held or that lies over a dip. The isotope ratio is from the harmonic partition functions of the modes above. An error of 0.1 eV is a factor of 18 at 125 °C, and of 6 at 400 °C.", "forward at 125 °C": {"log10_per_second": {"HSE06": 6.0, "HISS": 6.6, "LC-ωPBE": 6.7, "r²SCAN": 6.6, "r²SCAN+rVV10": 6.6, "RPBE": 5.4}, "spread_in_decades": 1.3, "rate_over_that_with_D_for_every_moving_H": 3.1}, "forward at 400 °C": {"log10_per_second": {"HSE06": 9.1, "HISS": 9.4, "LC-ωPBE": 9.5, "r²SCAN": 9.4, "r²SCAN+rVV10": 9.4, "RPBE": 8.7}, "spread_in_decades": 0.8, "rate_over_that_with_D_for_every_moving_H": 2.2}, "reverse at 125 °C": {"log10_per_second": {"HSE06": -2.2, "HISS": -2.6, "LC-ωPBE": -1.3, "r²SCAN": -0.5, "r²SCAN+rVV10": -0.4, "RPBE": -1.0}, "spread_in_decades": 2.2, "rate_over_that_with_D_for_every_moving_H": 5.7}, "reverse at 400 °C": {"log10_per_second": {"HSE06": 4.2, "HISS": 4.0, "LC-ωPBE": 4.7, "r²SCAN": 5.2, "r²SCAN+rVV10": 5.3, "RPBE": 4.9}, "spread_in_decades": 1.3, "rate_over_that_with_D_for_every_moving_H": 2.8}}, "electrons_in_HSE06": {"gap of GaN, eV": 3.21, "start": {"iao_charges": {"H293": 0.04, "H294": -0.01, "Ga136": 0.55}, "hirshfeld_spins": {"Ga136": 0.41, "N122": 0.07}, "localised orbitals over the valence edge of GaN": [{"eV": 1.91, "spin": "up", "filling": 1.0, "largest_shares": {"Ga136": 0.3, "H293": 0.11, "H186": 0.1, "N122": 0.08}}, {"eV": 3.77, "spin": "down", "filling": 0.0, "largest_shares": {"Ga136": 0.22, "H293": 0.09, "H186": 0.07, "H294": 0.06}}]}, "top": {"iao_charges": {"H293": -0.18, "H294": 0.04, "Ga136": 0.68}, "hirshfeld_spins": {"N135": 0.32, "H294": 0.29, "Ga150": 0.09, "N155": 0.07}, "localised orbitals over the valence edge of GaN": [{"eV": 2.35, "spin": "down", "filling": 0.0, "largest_shares": {"H294": 0.33, "N135": 0.27, "N155": 0.06, "Ga150": 0.06}}]}, "end": {"iao_charges": {"H293": -0.18, "H294": 0.31, "Ga136": 0.67}, "hirshfeld_spins": {"Ga150": 0.36, "N135": 0.11, "N155": 0.08}, "localised orbitals over the valence edge of GaN": [{"eV": 2.96, "spin": "up", "filling": 1.0, "largest_shares": {"Ga150": 0.32, "N135": 0.12, "N155": 0.08, "H294": 0.06}}]}}, "ends_in_HSE06": {"start": [{"atom": "H293", "bonds_angstrom": {"H294": 0.774}}, {"atom": "H294", "bonds_angstrom": {"H293": 0.774}}, {"atom": "Ga136", "bonds_angstrom": {"N122": 1.964, "N121": 1.984, "N129": 1.985}, "bond_angles_degrees": [108.7, 110.1, 111.9]}], "end": [{"atom": "H293", "bonds_angstrom": {"Ga136": 1.557}}, {"atom": "H294", "bonds_angstrom": {"N253": 1.025}}, {"atom": "Ga136", "bonds_angstrom": {"H293": 1.557, "N129": 1.951, "N121": 1.968, "N122": 1.986}, "bond_angles_degrees": [106.7, 107.6, 109.0, 109.1, 111.5, 113.0]}]}, "near_atoms_in_HSE06_angstrom": {"start": {"H294": [0.72, 0.94, 0.44], "Ga150": [-1.07, 0.78, -1.17], "N135": [0.35, -0.48, -1.72], "H156": [-0.94, 0.74, 1.49], "N155": [-1.66, 1.24, 0.94], "Ga142": [2.2, -0.11, -1.02], "N253": [-0.21, -2.41, 0.61], "Ga149": [-0.11, -2.32, -1.29], "N242": [0.46, 0.39, 2.7], "H293": [0.94, 1.68, 0.38], "N240": [2.85, -0.42, 0.96], "Si229": [2.16, 0.35, 2.25], "N129": [-0.56, 2.51, -1.86], "Ga136": [1.22, 3.04, -1.18], "Si198": [-1.81, -2.81, 1.13], "N121": [2.56, 1.69, -1.75], "Si211": [1.05, -3.39, 1.24], "Si194": [0.71, 2.03, 3.28], "N291": [2.33, 2.04, 2.49], "N262": [-1.74, -2.37, 2.84], "H186": [1.29, 3.89, 1.42], "Ga145": [-1.87, 3.82, -1.32], "Ga106": [2.54, 1.7, -3.74], "N185": [1.38, 4.62, 2.12], "N122": [1.68, 4.84, -1.83], "H152": [1.26, -5.69, 0.98], "Ga107": [1.67, 4.79, -3.81], "Ga138": [3.45, 5.32, -1.11]}, "top, those over 0.1 Å from the start": {"H294": [0.0, 0.0, 0.0], "N135": [0.44, -0.58, -1.82], "N155": [-1.7, 1.33, 1.02], "H293": [1.06, 2.77, 0.37], "Ga136": [1.2, 2.94, -1.17]}, "end, those over 0.1 Å from the start": {"H294": [0.0, -1.41, 0.88], "Ga150": [-0.95, 0.69, -1.12], "N135": [0.46, -0.59, -1.87], "H156": [-0.96, 0.85, 1.53], "N155": [-1.74, 1.38, 1.13], "Ga149": [-0.09, -2.36, -1.42], "H293": [1.09, 2.82, 0.37], "Ga136": [1.19, 2.93, -1.18]}}, "other_routes_in_r²SCAN": ["Its top lies 0.04 eV under the given one's, and in it N240–H293 also forms."], "run_times": ["r²SCAN relaxation in our DFT code (292 atoms): 60 s on 16 vCPUs (AMD EPYC).", "r²SCAN single point with a search for lower states in our DFT code, 5 runs (291 to 293 atoms): 124 to 695 s each on 16 vCPUs (AMD EPYC, Intel Xeon).", "sketches of the reaction's routes from a model of springs: 5 s on 2 vCPUs (Intel Xeon).", "searches for saddles and their ends with a learned potential, and not DFT (293 atoms): 16 s on one shared H100.", "r²SCAN single point in our DFT code, 2 runs (293 atoms): 82 to 136 s each on 16 vCPUs (AMD EPYC, Intel Xeon).", "r²SCAN relaxation of a reaction's end in our DFT code, 5 runs (291 to 293 atoms): 204 to 628 s each on 16 vCPUs (AMD EPYC, Intel Xeon).", "r²SCAN elastic band in our DFT code, 2 runs (293 atoms): 1,169 to 1,223 s each on 32 vCPUs (AMD EPYC).", "HSE06 relaxation in our DFT code (292 atoms): 520 s on 16 vCPUs (AMD EPYC).", "HSE06 single point with a search for lower states in our DFT code (292 atoms): 599 s on 32 vCPUs (AMD EPYC).", "HSE06 relaxation of a reaction's end in our DFT code, 3 runs (291 to 293 atoms): 21 to 35 s each on one H200.", "HSE06 elastic band in our DFT code (293 atoms): 263 s on one H200.", "HSE06 single point with a search for lower states in our DFT code, 4 runs (291 to 293 atoms): 40 to 52 s each on one H200.", "HISS single point with a search for lower states in our DFT code, 4 runs (291 to 293 atoms): 50 to 83 s each on one H200.", "HISS single point with a search for lower states in our DFT code (292 atoms): 620 s on 32 vCPUs (AMD EPYC).", "RPBE single point with a search for lower states in our DFT code, 5 runs (291 to 293 atoms): 113 to 532 s each on 16 vCPUs (AMD EPYC, Intel Xeon).", "r²SCAN+rVV10 single point with a search for lower states in our DFT code, 5 runs (291 to 293 atoms): 159 to 492 s each on 16 vCPUs (AMD EPYC, Intel Xeon).", "LC-ωPBE single point with a search for lower states in our DFT code, 5 runs (291 to 293 atoms): 79 to 101 s each on one H200.", "r²SCAN displacements of hydrogen in our DFT code, 3 runs (293 atoms): 638 to 1,079 s each on 16 vCPUs (AMD EPYC, Intel Xeon)."]}